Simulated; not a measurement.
{"formula": "WPd4Au", "space_group": "Pmmm", "property": "Mössbauer parameters", "of": {"nucleus": "197Au"}, "method": {"name": "r²SCAN", "program": "dft", "known_error": "Those of linear gold(I) were 11 to 38% too small, and those of square-planar gold(III) up to 1.9 mm/s off, most of all where the measured one is near zero."}, "notes": ["Spin–orbit coupling is left out, which can move the gradients at and beside W and Au. In our tests it moved some heavy elements' by next to nothing, and Bi's in Bi₂Se₃ by over half."], "structure": {"cell": {"a": 2.784, "b": 3.987, "c": 8.268}, "sites": [["W", "1a", 0, 0, 0], ["Pd", "2q", 0, 0, 0.3205], ["Pd", "2t", 0.5, 0.5, 0.1598], ["Au", "1h", 0.5, 0.5, 0.5]], "relaxed_in": "r²SCAN", "starting_structure": "a calculated one from the Alexandria database"}, "values": {"sites": {"Au": {"isomer_shift_mm_per_s": null, "quadrupole_splitting_mm_per_s": 0.31, "Vzz_1e21_V_per_m2": 2.91, "asymmetry": 0.15, "Vzz_axis": "along b"}}}, "ground_state": {"method": "r²SCAN", "program": "dft", "energy_above_hull_meV_per_atom": 20, "magnetic_order": "none"}, "notes_on_the_results": {"notes": ["The parameters are for atoms at rest. Velocities are for the γ ray of 77.3 keV. The splitting has the sign of eQVzz, for the ground level's tabulated quadrupole moment Q of +547 mb (Stone, IAEA, INDC(NDS)-0833, 2021).", "At Au the isomer shift comes out as +0.82 mm/s.", "At Au, a coarser mesh of k-points changes the quadrupole splitting by 0.02 mm/s.", "By Löwdin's projections in the DFT code, Au's d orbitals hold 9.72 electrons, and dxy + dx²−y² − (dxz + dyz)/2 − dz² is −0.02, with z along the axis of Vzz. These counts move charge from anions to cations, so they compare only between sites with like neighbours, and to about 0.03 electron. A positive imbalance makes Vzz more positive, but uneven p orbitals, which aren't counted, often outweigh it.", "The isomer shift is against a source in Pt, from the density at the nucleus by a straight line that is fitted to the measured shifts of 12 sites. It misses those by nearly a fifth of their range, so the shift isn't given as a value."]}, "run_times": {"this_property": ["r²SCAN single point with electric field gradients (6 atoms, 4,116 k-points): 65 s on 4 vCPUs (Intel Xeon).", "r²SCAN single point with electric field gradients on a coarser k-mesh as a check (6 atoms, 2,040 k-points): 59 s on 4 vCPUs (Intel Xeon).", "r²SCAN single point (6 atoms, 936 k-points): 26 s on 4 vCPUs (AMD EPYC).", "Together these used 10 vCPU-minutes."]}}